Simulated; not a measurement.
{"formula": "Sr2Mn(BO3)2", "space_group": "C2/m", "property": "Bader charges", "method": {"name": "r²SCAN+U (U = 1.7 eV on Mn), with Bader's analysis of the density", "program": "our DFT code", "known_error": "In our tests on over 100 crystals, our DFT code's and VASP's mean charges of an element differed by 0.01 e in the median, and by about 0.3 e at most, in perchlorates, where our DFT code's match a calculation with all the electrons."}, "notes": ["A Bader charge is not an oxidation state: in a salt it's usually smaller, and in an alloy it also counts how the atoms share the space.", "Our own script averages the atoms' charges, and gives any maximum of the density on a bond between two like atoms of a non-metal or metalloid to those atoms.", "The remaining notes are on the crystal's structure and ground state.", "In our tests on oxides of divalent Mn or Ni, the gap in r²SCAN with a U was mostly too narrow, by up to 1.8 eV.", "r²SCAN+U can choose the wrong magnetic order, or give one to a crystal that really has none."], "values": {"mean_charges_e": {"Sr": 1.64, "Mn": 1.56, "B": 2.39, "O": -1.6}, "mean_basin_volumes_Å3": {"Sr": 16.0, "Mn": 9.8, "B": 1.6, "O": 14.2}}, "structure": {"cell": {"a": 9.175, "b": 5.186, "c": 6.234, "beta": 118.79}, "sites": [["Sr", "4i", 0.2074, 0, 0.6875], ["Mn", "2a", 0, 0, 0], ["B", "4i", 0.4449, 0, 0.2434], ["O", "4i", 0.2765, 0, 0.1573], ["O", "8j", 0.0322, 0.2708, 0.283]], "relaxed_in": "r²SCAN+U (U = 1.7 eV on Mn)", "starting_structure": "a calculated one from the Open Quantum Materials Database"}, "ground_state": {"method": "r²SCAN+U", "program": "our DFT code", "energy_above_hull_meV_per_atom": 0, "magnetic_order": "antiferromagnetic"}, "run_times": {"this_property": ["Our DFT code, r²SCAN+U single point with Bader charges (22 atoms, 144 k-points, spin-polarised): 26 s on 16 vCPUs (AMD EPYC)."]}}